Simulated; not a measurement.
{"formula": "Ba2CaPdO6", "space_group": "Fm-3m", "property": "electric field gradients and quadrupole couplings", "method": {"name": "r²SCAN", "program": "dft", "known_error": "These runs use the DFT code's usual PAW data, as the ground state did."}, "notes": ["The gradients are for atoms at rest. Vzz is the tensor's principal value of largest size. A coupling is the size of eQVzz/h, for the isotope's tabulated quadrupole moment Q (Stone, IAEA, INDC(NDS)-0833, 2021).", "The gradients are those of the magnetic state, whose order, uneven filling of the orbitals or slight distortion can give a site a gradient or an asymmetry that the structure's symmetry forbids. Where it makes a site's atoms differ, the largest is given. An NQR line leaves out the hyperfine field of that order, which would split it.", "The remaining notes are on the crystal's structure and ground state.", "Without a U, r²SCAN can turn an insulating oxide or halide with moments into a metal.", "r²SCAN can give a metal moments that are too large, or that the real one lacks, and can choose the wrong order."], "caution": "Some of these results are doubtful; see the notes after them.", "values": {"sites": {"Ba": {"Vzz_1e21_V_per_m2": -0.01}, "Ca": {"Vzz_1e21_V_per_m2": -0.01}, "Pd": {"Vzz_1e21_V_per_m2": null}, "O": {"Vzz_1e21_V_per_m2": 8.72, "asymmetry": 0.01, "Vzz_axis": "along ⟨100⟩ (towards a neighbouring Pd)", "isotope": "17O", "quadrupole_coupling_size_MHz": 5.4, "highest_NQR_line_MHz": 1.62}}}, "structure": {"cell": {"a": 8.362}, "sites": [["Ba", "8c", 0.25, 0.25, 0.25], ["Ca", "4a", 0, 0, 0], ["Pd", "4b", 0.5, 0.5, 0.5], ["O", "24e", 0.2674, 0, 0]], "relaxed_in": "r²SCAN", "starting_structure": "a calculated one from the Open Quantum Materials Database"}, "ground_state": {"method": "r²SCAN", "program": "dft", "energy_above_hull_meV_per_atom": 91, "magnetic_order": "ferromagnetic"}, "notes_on_the_results": {"notes": ["In 10²¹ V/m², Vzz comes out as +0.04 (asymmetry 0.08) at Pd. That isn't given as a value, since it's what is left of large parts that cancel, on which our codes have disagreed.", "Among the atoms of O, Vzz lies along 3 different directions.", "By Löwdin's projections in the DFT code, O's p orbital along the axis of Vzz holds 1.48 electrons, and the two across it 1.69 each on average. These counts move charge from anions to cations, so they compare only between sites with like neighbours, and to about 0.03 electron. In our tests such counts followed large changes of a gradient, but not always those of about 10%.", "At Ba and Ca, a coarser mesh of k-points may change the gradient by up to a quarter, or by 0.04 × 10²¹ V/m² where it is small.", "At Ba the asymmetry comes out as 0.25, and 137Ba's coupling and highest NQR line as 0.035 and 0.018 MHz. Only Vzz is given as a value, and it shows only that the gradient is near zero, since in a metal so small a one may be mostly the k-mesh's noise.", "At Ca the asymmetry comes out as 0.11, and 43Ca's coupling and highest NQR line as 0.0069 and 0.0015 MHz. Only Vzz is given as a value, and it shows only that the gradient is near zero, since in a metal so small a one may be mostly the k-mesh's noise.", "The remaining notes are on the crystal's structure and ground state.", "The crystal's relaxation began in space group P2_1/c with 20 atoms in the primitive cell, and ended within 0.03 Å of the higher symmetry of space group Fm-3m."]}, "run_times": {"this_property": ["r²SCAN single point with electric field gradients (20 atoms, 640 k-points, spin-polarised): 1.8 min on 16 vCPUs (Intel Xeon).", "r²SCAN single point with electric field gradients on a coarser k-mesh as a check (20 atoms, 294 k-points, spin-polarised): 82 s on 16 vCPUs (Intel Xeon).", "r²SCAN single point (20 atoms, 294 k-points, spin-polarised): 79 s on 16 vCPUs (Intel Xeon).", "Together these used 72 vCPU-minutes."]}}